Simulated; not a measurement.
{"material": "amorphous Y₅₀Zr₅₀ oxide", "nominal_atomic_percent": {"O": 63.64, "Y": 18.18, "Zr": 18.18}, "how_its_cells_were_made": "The learned potential PET-MAD-S 1.6 cooled 6 melts of about 99 atoms (starting temperature 3700 to 4300 K) at 92 to 280 K/ps, with its pressure corrected to DFT's, to 45% of their starting temperature, and then to 300 K in a few ps. VASP, in r²SCAN+rVV10 without spin, then relaxed each glass's atoms and volume at 0 K. Springs kept the hot anions from pairing. So fast a quench leaves more disorder than a real glass has, and the composition may really crystallise or unmix.", "cell": "Number 2 of 6. One cell's values scatter about the glass's.", "atoms_in_the_cell": {"O": 63, "Y": 18, "Zr": 18}, "structure": {"method": "A learned potential's quench, last relaxed in r²SCAN+rVV10 by our DFT code.", "cubic_cell_side_angstrom": 10.974, "positions_angstrom": {"O": [[9.68, 8.43, 0.28], [10.61, 8.93, 8.28], [4.72, 3.38, 6.6], [2.48, 2.67, 1.54], [10.46, 5.53, 4.78], [9.69, 2.49, 5.92], [10.1, 4.21, 8.09], [10.69, 8.41, 5.2], [3.45, 5.5, 0.93], [8.82, 0.15, 7.95], [0.07, 6.01, 0.21], [8.83, 6.42, 2.23], [9.69, 1.06, 2.44], [0.99, 7.35, 3.03], [4.78, 3.74, 3.76], [10.89, 3.29, 0.98], [0.44, 0.36, 7.44], [2.83, 5.43, 4.52], [8.74, 10.94, 5.23], [2.91, 8.45, 1.69], [8.3, 8.55, 6.46], [7.89, 10.89, 0.4], [7.02, 7.71, 0.27], [2.05, 0.0, 2.93], [5.92, 0.51, 6.62], [8.58, 4.56, 10.7], [6.98, 9.4, 9.09], [1.38, 2.86, 7.08], [1.01, 5.67, 7.05], [1.6, 4.89, 2.38], [1.62, 8.07, 9.72], [2.37, 8.27, 7.05], [6.88, 5.67, 4.12], [5.53, 8.22, 6.27], [2.24, 5.53, 9.49], [2.98, 0.17, 6.86], [10.21, 0.93, 10.39], [8.75, 3.52, 2.94], [4.78, 10.39, 4.53], [8.9, 6.68, 9.08], [5.51, 9.43, 1.56], [8.0, 2.55, 9.03], [7.25, 0.19, 3.14], [1.89, 2.88, 9.87], [4.64, 7.07, 3.53], [2.07, 0.05, 10.67], [4.68, 7.21, 10.16], [3.22, 1.82, 4.7], [7.82, 8.49, 3.63], [6.24, 5.25, 1.42], [7.8, 5.69, 6.78], [0.95, 3.03, 4.46], [4.09, 9.23, 8.72], [6.92, 2.46, 4.53], [5.38, 0.31, 10.35], [4.02, 5.93, 7.38], [0.03, 9.79, 1.96], [4.34, 0.8, 1.9], [2.69, 8.86, 4.54], [0.28, 10.94, 4.97], [6.73, 2.55, 1.35], [4.5, 3.52, 9.92], [6.43, 5.55, 9.15]], "Y": [[9.17, 9.89, 9.75], [3.58, 1.64, 10.86], [1.41, 6.95, 5.41], [0.84, 8.1, 0.78], [0.1, 6.6, 8.82], [4.94, 5.57, 5.36], [10.22, 1.92, 8.4], [8.67, 6.86, 4.99], [8.86, 2.49, 0.53], [6.77, 0.74, 8.56], [6.47, 7.28, 2.42], [6.9, 9.85, 5.12], [8.83, 9.87, 2.13], [0.71, 1.03, 1.25], [6.98, 7.45, 7.87], [3.04, 3.96, 8.13], [1.8, 10.08, 8.7], [10.42, 4.95, 2.58]], "Zr": [[3.89, 9.44, 6.23], [3.26, 7.24, 8.7], [10.94, 4.08, 6.13], [8.7, 6.56, 0.21], [8.15, 4.59, 8.62], [2.95, 6.58, 2.6], [9.99, 9.94, 6.53], [3.8, 10.0, 2.77], [1.61, 4.35, 0.25], [5.12, 1.94, 5.38], [6.27, 0.61, 1.45], [0.89, 9.47, 3.73], [8.82, 1.69, 4.19], [5.51, 9.1, 10.43], [1.56, 1.29, 5.81], [6.74, 3.96, 2.97], [5.18, 5.22, 10.71], [2.7, 3.43, 3.44]]}}, "density": {"method": "The volume that VASP's r²SCAN+rVV10 gave after the learned potential's quench.", "known_error": "It was 4% from the measured density (root mean square) in 45 oxide glasses and dense films.", "g_per_cm3": 5.34}, "thermal_conductivity": {"method": "Calculated by the harmonic theory of Allen and Feldman, in r²SCAN+rVV10 without spin, by our plane-wave PAW DFT code. That relaxed the cell's atoms again at its volume, to 0.003 eV/Å, and found its force constants by perturbation theory, at 500 eV and Γ. They were interpolated to 4×4×4 wavevectors, with the long-ranged forces of the Born charges. A mode's diffusivity sums its couplings to the others by the heat flux, and we gave that sum's delta function a Gaussian's standard deviation of 1.1 meV, which is four spacings of the lower half of the modes. The modes have Bose–Einstein statistics, and the structure is frozen at every temperature. Anharmonicity, the long free paths of sound waves, any electrons' heat and a film's interfaces are left out.", "known_error": "It usually reads low, and it failed its check on films. For about 55 bulk oxide glasses at room temperature, it gave a median 0.8 of the measured value, and 0.65 to 1.1 for eight in ten. About a quarter of those were measured as diffusivities, which we multiplied by our own heat capacities. For 19 oxide and nitride films the median was 0.8 too, but that range was 0.5 to 1.6, and it predicted the changes between one laboratory's films no better than assuming none. In–Zn and In–Ga–Zn oxides read 0.45 to 0.75, and no oxide of Hf or Zr could be checked. Other temperatures are nearly unchecked, and the cold values can be much lower still, as Si₃N₄'s was at 100 K.", "at_300_k_w_per_m_k": 1.02, "along_x_y_and_z_at_300_k_w_per_m_k": [1.05, 0.989, 1.01], "by_temperature_w_per_m_k": {"100 K": 0.522, "150 K": 0.724, "200 K": 0.861, "250 K": 0.953, "300 K": 1.02, "400 K": 1.09, "500 K": 1.13, "600 K": 1.15}}, "dielectric_response": {"method": "Perturbation theory in r²SCAN+rVV10 by our DFT code, on a shifted 2×2×2 mesh, with the ions' part from the harmonic modes at Γ. One soft mode can dominate that part in a cell.", "known_error": "These weren't themselves checked against measurements. In 356 oxide cells both constants were a median 2% above those of a method in VASP, whose static constant erred by about 25% against measured oxides. That one was 1.6 to 1.8 times too high for five of nine films with much La or Zr, and only 0.4 to 0.6 of the four highest measured constants, those of Nb₂O₅, SrTa₂O₆, LaLuO₃ and a bismuth borate.", "electronic_dielectric_constant": 4.31, "static_dielectric_constant": 20.9, "mean_born_charges_e": {"O": -2.51, "Y": 3.84, "Zr": 4.95}}, "notes_on_the_results": {"remarks": ["2 of the 6 melts showed Bragg peaks at first, and ended amorphous only when cooled again, faster."]}, "run_times": ["r²SCAN+rVV10 relaxation, perturbation theory with a field and Allen–Feldman sums in our DFT code (99 atoms): 545 s on 16 vCPUs (AMD EPYC)."]}